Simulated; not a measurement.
{"material": "amorphous SiO₂/largely crystalline HfO₂ with an oxide layer of 75% V and 25% Dy", "family": "dipole layers between amorphous silica and largely crystalline hafnia", "design": {"dopant": "V", "codopant": "Dy", "share": 25}, "added_cations_1e14_per_cm2": {"Dy": 1.81, "V": 5.44}, "method": "Learned potentials made this structure. NEP89 quenched the two films, and PET-MAD relaxed them, and then, with every mass set to 25 u, melted the middle of the stack at 5000 K, held it at 3200 K for 4.5 ps, cooled it to 1400 K in 9 ps and then to 100 K, and relaxed it. r²SCAN in our DFT code at 500 eV (PAW, Γ point, dipole correction) then relaxed it for up to 12 steps, towards 0.12 eV/Å. Atoms tagged 0 stayed where the potentials put them, and those tagged 2 moved as one body. The undoped stacks' and crystalline oxides' values were calculated beforehand in our DFT code, with the same PAW files. A threshold shift is the vacuum step of a blank, which is the same stack with a layer of HfO₂, less this stack's. The learned potential is poor for open 4f shells, so it melted Y in place of Dy, and only the DFT relaxation tells the two apart. There Dy is trivalent, with its 4f electrons held in the core, so their levels are left out of the gap.", "check_against_measurements": "This method missed its check: for six elements, differences between mean shifts were 0.32 V off, where 0.25 was allowed and predicting no change gives 0.44. That supports a large change's direction, and not its size. The other quantities are unchecked. Measured with Dy alone, in other stacks: about −0.25 V from a 1 nm cap, of which an unknown share reached the interface (Van Elshocht et al., Journal of Vacuum Science and Technology B 27, 209, 2009). No measured shift was compared for V.", "limits": "There is no silicon channel, gate metal or fixed charge, and the layer was put at the interface by hand. The potentials have no explicit long-range electrostatics. PET-MAD's energies favour large dipoles more than r²SCAN's do, so it probably exaggerates differences between layers. The slab's free faces can set its gap. The melt's height is fixed by an assumed volume for each oxide, which the added thickness mostly repeats.", "note": "This is one small glass. Its step scatters from glass to glass by 0.6 to 1.2 V, depending on the layer, so only the mean of many is a prediction. A state's shares are as our DFT code divides it among the atoms, and another division would give other shares.", "caution": "Some of these results are doubtful; see the notes after them.", "zero_of_the_shifts": "The blank only adds HfO₂ to HfO₂, which should shift nothing, yet its vacuum step lies 0.26 ± 0.05 V from that of the stack with no layer, for an unknown cause. So the zero of these shifts is unsure by about that much, and those from the blank were mostly more negative than the measured ones. This layer's mean shift is negative from the blank and positive from the stack with no layer, so the calculation doesn't show which way it moves a threshold.", "threshold_shift_of_all_cells_V": {"mean": -0.246, "standard_error": 0.07, "cells": 124, "mean_from_the_stack_with_no_layer": 0.017}, "r2SCAN": {"vacuum_step_hafnia_less_silica_eV": -1.415, "slab_gap_eV": 2.109, "highest_filled_state_shares": {"O": 0.96, "Si": 0.0, "Hf": 0.03, "Dy": 0.01, "V": 0.0}, "lowest_empty_state_shares": {"O": 0.25, "Si": 0.01, "Hf": 0.01, "Dy": 0.01, "V": 0.72}, "threshold_shift_V": -0.003, "largest_force_left_eV_per_angstrom": 0.107, "dopants": {"Dy": {"effective_coordination_number": 6.17, "oxygen_bond_angstrom": 2.316, "share_of_its_oxygens_on_Si": 0.18, "share_of_its_oxygens_on_Hf": 0.82}, "V": {"effective_coordination_number": 4.01, "oxygen_bond_angstrom": 1.732, "share_of_its_oxygens_on_Si": 0.3, "share_of_its_oxygens_on_Hf": 0.57}}, "Si_O_Si_bridges": 40, "oxygens_on_one_Si": 16, "O_O_bonds": 0}, "structure_from_the_learned_potentials": {"cell_angstrom": [10.5, 10.5, 30.0], "elements": "O O O O O O Si O O O O O Si Si O O Si O O Si O O Si Si O O O Si O Si Si O O O O O Si O O O Si O O Si Si Si O Si Si Si Si Si O O Si Si O O O O O Si O O Si O O O O O O O Hf O Hf Hf O Hf Hf Hf O Hf O O O O O O O Hf Hf O Hf Hf O O O O Hf O O O Hf O O O O Hf O O O O O Hf O O O Hf Hf Hf O Hf O O O Hf Hf O O O O O O O O O O Hf Hf O O O Hf O Dy O O O O O V O O O V Dy O V O O O V O O O O O V V O", "tags": "11011101000011110100001111110101011001101010001011111001111110011000000121112121222212212121211121221121211211122111211112222122112212222121112211111111111111111111111111", "positions_angstrom": [[8.954, 2.046, 11.754], [2.623, 10.083, 10.685], [5.738, 10.232, 6.49], [0.158, 3.603, 10.78], [2.587, 1.27, 14.715], [7.378, 4.285, 11.412], [6.43, 6.566, 7.718], [0.378, 6.795, 12.212], [1.25, 0.537, 7.603], [0.655, 1.933, 5.483], [3.642, 8.702, 6.928], [6.142, 5.999, 9.24], [5.04, 0.359, 19.851], [5.23, 6.885, 10.243], [10.057, 1.28, 9.253], [5.182, 4.075, 20.825], [0.728, 7.141, 8.119], [2.27, 1.921, 9.57], [9.621, 7.134, 5.572], [8.644, 1.46, 8.457], [10.139, 5.967, 7.877], [3.02, 0.403, 5.81], [6.582, 5.349, 12.34], [8.321, 9.522, 14.076], [6.477, 4.827, 13.925], [1.032, 1.257, 12.073], [8.83, 7.738, 10.657], [0.784, 9.226, 14.571], [0.461, 9.756, 5.377], [7.163, 4.378, 15.365], [0.999, 1.764, 8.64], [5.185, 5.873, 11.573], [2.16, 6.698, 7.467], [0.847, 7.318, 9.713], [7.442, 6.7, 12.546], [4.944, 6.432, 7.004], [1.363, 0.512, 5.986], [7.718, 2.397, 9.473], [0.509, 0.146, 15.342], [7.773, 0.113, 8.231], [3.385, 0.77, 9.835], [8.379, 9.39, 6.061], [7.438, 2.741, 15.408], [7.14, 9.61, 7.118], [4.124, 10.233, 6.867], [3.674, 7.267, 7.639], [7.104, 1.789, 18.829], [10.28, 2.947, 6.467], [10.434, 7.756, 10.973], [7.538, 8.016, 11.604], [1.424, 10.197, 11.803], [7.634, 2.697, 11.078], [9.631, 3.075, 13.898], [0.056, 8.493, 7.524], [9.87, 8.713, 6.071], [4.939, 1.956, 12.333], [8.492, 0.592, 14.432], [0.186, 9.333, 11.248], [4.318, 3.228, 13.061], [1.539, 8.23, 15.568], [6.501, 1.982, 11.964], [9.252, 5.818, 6.52], [8.962, 2.128, 7.005], [6.132, 8.159, 10.765], [8.874, 2.08, 14.892], [9.746, 4.379, 5.876], [3.961, 7.389, 9.234], [6.796, 8.162, 7.781], [7.65, 5.815, 6.926], [4.055, 0.388, 8.361], [0.745, 3.134, 7.783], [4.364, 1.44, 10.906], [5.145, 6.631, 23.092], [10.319, 1.426, 19.053], [3.198, 8.112, 16.646], [5.687, 2.576, 17.484], [5.144, 2.747, 24.566], [6.949, 8.086, 20.488], [3.394, 4.043, 24.196], [10.417, 4.346, 16.385], [1.645, 2.747, 24.568], [6.896, 9.294, 24.193], [10.395, 0.264, 22.807], [6.894, 2.793, 22.611], [3.908, 9.658, 15.532], [5.147, 7.999, 24.564], [5.144, 10.439, 24.618], [3.781, 9.982, 20.253], [3.392, 2.792, 22.611], [1.535, 0.072, 19.272], [3.394, 9.293, 24.193], [10.431, 6.619, 19.098], [6.892, 4.043, 24.196], [10.414, 2.917, 20.325], [6.342, 9.923, 19.755], [1.752, 4.162, 20.007], [3.394, 0.265, 22.804], [8.613, 9.336, 20.705], [8.642, 6.629, 23.094], [10.398, 8.044, 22.607], [10.336, 9.516, 18.927], [8.632, 1.634, 20.942], [10.395, 9.291, 24.195], [1.781, 1.693, 20.702], [3.396, 5.516, 22.807], [8.469, 5.019, 16.05], [8.726, 4.158, 20.743], [1.644, 6.629, 23.091], [3.894, 6.291, 16.396], [7.168, 6.934, 18.856], [7.884, 9.718, 17.64], [8.645, 7.998, 24.565], [8.644, 10.44, 24.623], [6.973, 3.078, 20.502], [9.944, 4.106, 18.471], [5.366, 8.366, 17.326], [10.395, 2.791, 22.614], [8.603, 0.278, 19.292], [10.341, 8.17, 20.491], [3.667, 3.046, 20.221], [1.954, 1.078, 17.408], [5.146, 1.38, 23.093], [3.396, 8.042, 22.609], [1.644, 5.189, 24.619], [5.144, 5.189, 24.62], [8.602, 5.499, 19.244], [1.644, 1.379, 23.095], [8.646, 2.748, 24.568], [5.879, 0.529, 16.486], [5.25, 1.55, 20.976], [8.641, 5.189, 24.622], [6.893, 5.515, 22.806], [1.561, 6.812, 20.946], [6.898, 8.044, 22.608], [1.644, 7.997, 24.562], [6.897, 0.267, 22.805], [1.645, 10.438, 24.621], [3.172, 8.057, 20.446], [10.393, 4.043, 24.197], [1.681, 3.344, 15.847], [9.757, 8.772, 14.208], [8.623, 6.808, 20.954], [8.646, 1.38, 23.097], [10.392, 5.515, 22.808], [5.254, 5.829, 18.156], [1.719, 9.51, 13.26], [4.879, 0.705, 13.48], [1.48, 9.328, 20.866], [5.092, 7.294, 20.815], [2.52, 8.794, 18.428], [1.305, 1.589, 15.975], [1.446, 5.396, 17.485], [4.268, 3.776, 18.39], [2.743, 5.989, 13.771], [6.542, 9.453, 16.671], [3.802, 4.362, 14.899], [4.471, 2.358, 15.858], [4.2, 0.766, 15.049], [6.94, 4.322, 18.806], [5.861, 4.468, 16.355], [4.42, 1.378, 18.727], [1.146, 5.678, 13.407], [7.747, 9.293, 12.581], [1.213, 4.062, 12.961], [0.312, 5.657, 14.904], [9.919, 2.242, 16.214], [3.188, 6.38, 19.112], [0.042, 2.744, 12.106], [1.567, 5.702, 19.113], [7.208, 8.909, 15.126]]}, "structure_after_r2SCAN": {"cell_angstrom": [10.5, 10.5, 30.0], "elements": "O O O O O O Si O O O O O Si Si O O Si O O Si O O Si Si O O O Si O Si Si O O O O O Si O O O Si O O Si Si Si O Si Si Si Si Si O O Si Si O O O O O Si O O Si O O O O O O O Hf O Hf Hf O Hf Hf Hf O Hf O O O O O O O Hf Hf O Hf Hf O O O O Hf O O O Hf O O O O Hf O O O O O Hf O O O Hf Hf Hf O Hf O O O Hf Hf O O O O O O O O O O Hf Hf O O O Hf O Dy O O O O O V O O O V Dy O V O O O V O O O O O V V O", "tags": "11011101000011110100001111110101011001101010001011111001111110011000000121112121222212212121211121221121211211122111211112222122112212222121112211111111111111111111111111", "positions_angstrom": [[9.004, 2.334, 11.736], [2.766, 10.218, 10.756], [5.738, 10.232, 6.49], [0.336, 3.562, 10.523], [2.528, 1.182, 14.48], [7.494, 4.504, 11.202], [6.43, 6.566, 7.718], [0.277, 7.026, 12.112], [1.25, 0.537, 7.603], [0.655, 1.933, 5.483], [3.642, 8.702, 6.928], [6.142, 5.999, 9.24], [4.984, 0.256, 19.39], [5.242, 6.944, 10.2], [10.056, 1.276, 9.25], [5.117, 3.954, 20.339], [0.728, 7.141, 8.119], [2.277, 1.941, 9.55], [9.621, 7.134, 5.572], [8.644, 1.46, 8.457], [10.139, 5.967, 7.877], [3.02, 0.403, 5.81], [6.733, 5.539, 12.197], [8.27, 9.65, 13.756], [6.767, 4.955, 13.722], [1.048, 1.378, 12.035], [8.861, 7.933, 10.38], [0.682, 9.222, 14.392], [0.461, 9.756, 5.377], [7.165, 4.464, 15.209], [0.999, 1.764, 8.64], [5.257, 6.012, 11.573], [2.16, 6.698, 7.467], [0.913, 7.36, 9.688], [7.56, 6.917, 12.332], [4.944, 6.432, 7.004], [1.363, 0.512, 5.986], [7.737, 2.444, 9.431], [0.447, 0.067, 15.276], [7.773, 0.113, 8.231], [3.451, 0.859, 9.802], [8.379, 9.39, 6.061], [7.404, 2.803, 15.312], [7.14, 9.61, 7.118], [4.124, 10.233, 6.867], [3.674, 7.267, 7.639], [7.086, 1.683, 18.379], [10.28, 2.947, 6.467], [10.432, 7.952, 10.818], [7.573, 8.198, 11.337], [1.451, 10.326, 11.72], [7.684, 2.896, 10.994], [9.614, 3.3, 13.961], [0.056, 8.493, 7.524], [9.87, 8.713, 6.071], [4.974, 2.145, 12.168], [8.456, 0.704, 14.171], [0.243, 9.524, 11.022], [4.288, 3.374, 12.894], [1.434, 8.138, 15.283], [6.556, 2.256, 11.938], [9.252, 5.818, 6.52], [8.962, 2.128, 7.005], [6.131, 8.272, 10.58], [8.838, 2.136, 14.77], [9.746, 4.379, 5.876], [3.961, 7.389, 9.234], [6.796, 8.162, 7.781], [7.65, 5.815, 6.926], [4.055, 0.388, 8.361], [0.745, 3.134, 7.783], [4.5, 1.656, 10.702], [5.065, 6.504, 22.618], [10.255, 1.309, 18.655], [3.155, 8.062, 16.25], [5.681, 2.562, 17.084], [5.064, 2.62, 24.091], [6.884, 7.965, 20.011], [3.314, 3.916, 23.721], [10.379, 4.289, 15.978], [1.565, 2.62, 24.094], [6.816, 9.167, 23.719], [10.315, 0.137, 22.333], [6.814, 2.666, 22.137], [3.898, 9.59, 15.124], [5.067, 7.872, 24.089], [5.064, 10.312, 24.143], [3.717, 9.891, 19.793], [3.312, 2.665, 22.136], [1.45, -0.036, 18.867], [3.314, 9.166, 23.719], [10.358, 6.515, 18.594], [6.812, 3.916, 23.721], [10.368, 2.829, 19.878], [6.279, 9.81, 19.293], [1.702, 4.048, 19.584], [3.314, 0.138, 22.329], [8.535, 9.214, 20.245], [8.562, 6.502, 22.619], [10.318, 7.917, 22.132], [10.271, 9.397, 18.475], [8.54, 1.514, 20.498], [10.315, 9.164, 23.72], [1.714, 1.581, 20.277], [3.316, 5.389, 22.332], [8.398, 5.08, 16.07], [8.647, 4.053, 20.233], [1.564, 6.502, 22.617], [3.835, 6.244, 16.078], [7.093, 6.825, 18.375], [7.824, 9.656, 17.161], [8.565, 7.871, 24.09], [8.564, 10.313, 24.148], [6.921, 2.954, 20.056], [9.993, 4.003, 18.085], [5.315, 8.344, 16.927], [10.315, 2.664, 22.139], [8.54, 0.175, 18.858], [10.254, 8.044, 20.018], [3.593, 2.926, 19.742], [2.007, 1.152, 17.165], [5.066, 1.253, 22.618], [3.316, 7.915, 22.134], [1.564, 5.062, 24.144], [5.064, 5.062, 24.146], [8.517, 5.365, 18.682], [1.564, 1.252, 22.621], [8.566, 2.622, 24.094], [5.793, 0.517, 16.064], [5.202, 1.422, 20.529], [8.561, 5.062, 24.147], [6.813, 5.388, 22.331], [1.46, 6.699, 20.476], [6.818, 7.917, 22.133], [1.564, 7.871, 24.088], [6.817, 0.14, 22.331], [1.565, 10.312, 24.146], [3.092, 7.968, 20.0], [10.313, 3.916, 23.723], [1.626, 3.306, 15.466], [9.659, 8.848, 13.953], [8.543, 6.678, 20.454], [8.566, 1.254, 22.622], [10.312, 5.388, 22.333], [5.133, 5.739, 17.873], [1.65, 9.558, 13.129], [4.863, 0.794, 13.184], [1.402, 9.208, 20.436], [5.017, 7.167, 20.299], [2.47, 8.735, 18.0], [1.305, 1.541, 15.721], [1.453, 5.287, 17.035], [4.145, 3.709, 17.937], [2.668, 6.146, 13.582], [6.454, 9.418, 16.241], [3.623, 4.382, 14.746], [4.407, 2.352, 15.506], [4.203, 0.735, 14.754], [6.83, 4.178, 18.339], [5.748, 4.51, 16.002], [4.422, 1.316, 18.284], [1.082, 5.88, 13.216], [7.794, 9.538, 12.219], [1.178, 4.242, 12.737], [0.191, 5.784, 14.658], [9.897, 2.154, 16.056], [3.068, 6.301, 18.688], [0.148, 2.913, 11.949], [1.469, 5.583, 18.667], [7.081, 8.965, 14.661]]}, "notes_on_the_results": {"known_limit": "Where our DFT code holds a lanthanide's 4f shell in the core, it uses pslibrary's PAW files with an added f projector. That projector was set by agreement with VASP, so a repeat in VASP isn't wholly independent. "}, "run_times": ["melt and quench of 2 cells with the learned potential PET-MAD, 64 runs (170 atoms): 2,067 to 5,485 s each on 4 vCPUs (AMD EPYC, Intel Xeon).", "r²SCAN relaxation in our DFT code, 127 runs (170 atoms): 118 to 1,572 s each on 16 vCPUs (AMD EPYC, Intel Xeon).", "HSE06 single point in our DFT code, 4 runs (170 atoms): 917 to 1,765 s each on 16 vCPUs (AMD EPYC, Intel Xeon)."]}